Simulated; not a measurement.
{"subject": "Segregation of C to the coherent interface of Rh(111) with Ru(0001)", "series": ["Guests at the coherent interface of Rh(111) with Ru(0001), in which the guest changes", "C at the interfaces of Rh (fcc), in which the other material or the faces that meet changes"], "method": "Plane-wave PAW r²SCAN, at a cutoff of 450 eV, with no spin–orbit coupling, zero-point energy or entropy. The periodic cell has 132 sites and one guest for every 0.75 nm² of the interface, 9.3 Å from its images. Its size is fixed, and its second interface, whose atoms are held, is 15.4 Å away across the Rh. The learned potential PET-MAD proposed forms at the interface from 35 starts. r²SCAN relaxed 7 of those forms, mostly the likeliest to be lowest. The perfect crystal, in a cell of 108 sites, was searched likewise. The starts had the guest both on sites and in holes, and an atom that it replaces goes to the perfect crystal. A guest beside a vacancy wasn't tried, and a large one may lie lower there. Nor was it tried on the sites of the Ru or inside that, where it may lie lower. Relaxations ran to 0.015 eV/Å, looser than the program's default, on 6 k-points with a Gaussian smearing of 0.25 eV. Each energy is a single point on 33 k-points, at a smearing of 0.15 eV, with a search for lower electronic states, extrapolated to no smearing. In those the program solves a few k-points and interpolates to the rest, which isn't its default, and the search's trials take a coarser mesh. The other cells' meshes are about as dense. The other methods are such single points on r²SCAN's lowest structures, scaled to their own volume of Rh: PBEsol (390 eV, lengths × 0.9943) and RPBE (390 eV, lengths × 1.0142). Neighbours are an element's atoms up to 1.25 times as far as its nearest. A segregation energy is a form's energy less that of the guest's lowest form in the perfect crystal, so a negative one means that the interface binds it. Whether the guest would dissolve or precipitate isn't tested.", "known_errors": "In our tests on 6 cases at interfaces, twice the area moved the lowest segregation energy by 0.04 eV on average (8% of the mean size, and at most 0.11 eV), and the change in the work of separation by 0.07 eV on average (8% of the mean size, and at most 0.18 eV). Harder searches on other potentials found a form over 0.05 eV lower, in the bulk or at the interface, in none of 20 random cases, and on the faces in 4 of 20. None of those tests had a compound wire or SiO2. ", "lab_check": "Too few measurements could be compared to pass or fail our segregation energies at interfaces. Against the only one, a loosely measured enthalpy at Al's interface with Al₂O₃, r²SCAN bound the guest too weakly, by 57% of the measured size.", "clean_interface": {"method": "r²SCAN", "surface_cells_of_wire_and_partner": [1, 1], "angle_between_their_shortest_lattice_vectors_deg": 0.0, "wire_strain_percent": 0, "partner_principal_strains_percent": [-0.6, -0.6], "wire_thickness_A": 15.4, "partner_thickness_A": 8.5, "wire_atoms_in_a_full_layer": 12, "wire_atoms_added_at_the_interface": 0, "wires_outer_layers": [{"atoms": 12, "spacing_from_the_partners_first_layer_A": 2.16}], "pairs_across_the_interface": {"Rh-Ru": {"shortest_A": 2.66, "within_3.46_A": {"pairs_per_nm2": 48.0, "mean_A": 2.66}}}, "work_of_separation_J_m2": 5.1, "work_of_parting_one_layer_within_the_wire_J_m2": 4.34, "found_by": "learned potentials' searches over translations and the number of the wire's atoms, with the lowest forms relaxed in r²SCAN. The orientation and termination were chosen, and the interface was kept sharp."}, "in_the_perfect_crystal": [{"form": "interstitial", "r²SCAN": {"nearest_site_of_the_clean_cell_A": 1.9, "guest_to_neighbours_A": {"Rh": [2.0, 2.0, 2.0, 2.0, 2.0, 2.0]}, "guest_Voronoi_volume_A3": 8.0, "largest_move_of_the_host_A": 0.1, "guest_Bader_charge_e": -0.59}}, {"form": "off its site, with one Rh site left empty 1.9 Å away", "r²SCAN": {"site_without_the_guest": {"neighbours": "12 Rh at a mean 2.69 Å", "Voronoi_volume_A3": 13.7}, "guest_off_that_site_A": 1.86, "guest_to_neighbours_A": {"Rh": [1.96, 1.96, 1.96, 1.96, 2.0]}, "guest_Voronoi_volume_A3": 10.8, "largest_move_of_the_host_A": 0.08, "guest_Bader_charge_e": -0.52, "above_the_lowest_eV": 1.32}}], "at_the_interface": [{"form": "interstitial, 2.2 Å from the plane", "such_places_per_nm2": 15.99, "r²SCAN": {"nearest_site_of_the_clean_cell_A": 1.89, "guest_to_neighbours_A": {"Rh": [1.99, 1.99, 1.99, 2.02, 2.02, 2.02]}, "guest_Voronoi_volume_A3": 8.0, "largest_move_of_the_host_A": 0.1, "guest_Bader_charge_e": -0.61, "segregation_energy_eV": -0.08}}, {"form": "interstitial, 4.4 Å from the plane", "such_places_per_nm2": 15.99, "r²SCAN": {"nearest_site_of_the_clean_cell_A": 1.89, "guest_to_neighbours_A": {"Rh": [1.99, 1.99, 1.99, 2.0, 2.0, 2.0]}, "guest_Voronoi_volume_A3": 8.0, "largest_move_of_the_host_A": 0.1, "guest_Bader_charge_e": -0.59, "segregation_energy_eV": -0.07}}, {"form": "interstitial, 0.2 Å from the plane", "such_places_per_nm2": 15.99, "r²SCAN": {"nearest_site_of_the_clean_cell_A": 1.8, "guest_to_neighbours_A": {"Rh": [1.95, 1.95, 1.95], "Ru": [2.05, 2.05, 2.05]}, "guest_Voronoi_volume_A3": 8.0, "largest_move_of_the_host_A": 0.15, "guest_Bader_charge_e": -0.72, "segregation_energy_eV": 0.47}}, {"form": "interstitial, 2.7 Å from the plane", "such_places_per_nm2": 15.99, "r²SCAN": {"nearest_site_of_the_clean_cell_A": 1.65, "guest_to_neighbours_A": {"Rh": [1.86, 1.86, 1.86, 1.87]}, "guest_Voronoi_volume_A3": 9.8, "largest_move_of_the_host_A": 0.22, "guest_Bader_charge_e": -0.41, "segregation_energy_eV": 1.11}}, {"form": "off its site, 2.2 Å from the plane, with one Rh site left empty 1.9 Å away", "such_places_per_nm2": 15.99, "r²SCAN": {"site_without_the_guest": {"neighbours": "12 Rh at a mean 2.70 Å", "Voronoi_volume_A3": 13.8}, "guest_off_that_site_A": 1.87, "guest_to_neighbours_A": {"Rh": [1.96, 1.96, 1.98, 1.98, 2.01]}, "guest_Voronoi_volume_A3": 10.9, "largest_move_of_the_host_A": 0.08, "guest_Bader_charge_e": -0.54, "segregation_energy_eV": 1.3}}, {"form": "interstitial, 0.3 Å from the plane, towards the Ru", "such_places_per_nm2": 15.99, "r²SCAN": {"nearest_site_of_the_clean_cell_A": 1.41, "guest_to_neighbours_A": {"Rh": [1.82], "Ru": [1.89, 1.89, 1.89]}, "guest_Voronoi_volume_A3": 9.6, "largest_move_of_the_host_A": 0.41, "guest_Bader_charge_e": -0.59, "segregation_energy_eV": 1.35}}], "lowest_form": {"segregation_energy_eV": {"r²SCAN": -0.08, "PBEsol": -0.07, "RPBE": -0.08}, "agreement": "The methods agree on the sign. In r²SCAN, PBEsol and RPBE the interface binds the guest. They span 0.01 eV, or 12% of the largest."}, "cohesion": {"method": "The cell is parted between its two materials by 13 Å of vacuum, with a dipole correction, and relaxed. The change in the work of separation is the guest's energy on the faces less that in its lowest form at the interface (Rice and Wang's measure), so a positive one strengthens it and a negative one embrittles it. This is ideal brittle parting, with no plasticity, and it matters only as far as the guest gathers there. r²SCAN relaxed 4 of the potential's forms on the faces. The two materials stay joined at the cell's second interface.", "lab_check": "This sort missed its lab check, of the sign of a guest's effect on adhesion. With the guest in the lowest form that counted on either face, r²SCAN (in some cases r²SCAN+rVV10) had the right sign in 12 of 13 cases where it lowers a measured adhesion, and in 6 of 11 where it raises one (3 of 11 before we found values on oxides' faces unsound, and stopped counting them). With the guest kept on the wire's face those were 9 of 13 and 9 of 11. Most of the measurements are loose, and a bare face can be far more reactive than a real one.", "doubts": ["Some of these results are doubtful; see the notes after them."], "with_the_guest_on_the_face_of_the_wire": {"form": "added, 1.0 Å beyond the outermost plane of the face of Rh", "r²SCAN": {"guest_to_neighbours_A": {"Rh": [1.88, 1.88, 1.88]}, "largest_move_of_the_host_A": 0.12, "guest_Bader_charge_e": -0.42, "change_in_work_function_eV": 0.15, "segregation_energy_eV": -0.75}, "change_in_work_of_separation_eV_per_guest": {"r²SCAN": -0.67, "PBEsol": -0.59, "RPBE": -0.55}, "at_this_coverage": {"r²SCAN": {"J_m2": -0.14, "percent_of_the_clean_work": -2.8}}, "agreement": "The methods agree on the sign. In r²SCAN, PBEsol and RPBE it lowers the work of this parting, which isn't the easiest. They span 0.12 eV, or 18% of the largest."}, "with_the_guest_on_the_face_of_the_other_material": {"form": "added, 1.0 Å beyond the outermost plane of the face of Ru", "r²SCAN": {"guest_to_neighbours_A": {"Ru": [1.92, 1.92, 1.92]}, "largest_move_of_the_host_A": 0.11, "guest_Bader_charge_e": -0.67, "change_in_work_function_eV": 0.16, "segregation_energy_eV": -0.97}, "change_in_work_of_separation_eV_per_guest": {"r²SCAN": -0.89, "PBEsol": -0.78, "RPBE": -0.78}, "at_this_coverage": {"r²SCAN": {"J_m2": -0.19, "percent_of_the_clean_work": -3.7}}, "agreement": "The methods agree on the sign. In r²SCAN, PBEsol and RPBE it lowers the work of separation of the interface. They span 0.11 eV, or 12% of the largest."}, "notes_on_the_results": {"doubts": ["In r²SCAN, on the faces, the cell without the guest is magnetic, which may be an artefact.", "The clean Rh parts more easily within itself, so this isn't where the joint would break, and its own atoms may also gain by staying on the other face."]}}, "structure": {"about": "The lowest form at the interface, relaxed in r²SCAN, in Å, from the guest outwards. The interface is normal to z.", "cell": [[8.062, 4.654, 0.0], [-8.062, 4.654, 0.0], [1.344, -0.776, 23.932]], "atoms": "C 0.00 0.00 0.00; Rh -1.41 -0.81 -1.14; Rh 1.41 -0.81 -1.14; Rh 0.00 1.63 -1.15; Rh 1.41 0.82 1.19; Rh -1.41 0.82 1.19; Rh 0.00 -1.63 1.19; Rh 0.00 -3.14 -1.10; Rh -2.72 1.57 -1.10; Rh 2.72 1.57 -1.10; Rh 0.00 0.00 -3.34; Rh 2.72 -1.57 1.17; Rh -2.72 -1.57 1.17; Rh 0.00 3.15 1.17; Ru 0.00 0.00 3.37; Rh -4.04 -0.77 -1.09; Rh -1.35 3.88 -1.09; Rh 4.04 -0.77 -1.09; Rh -1.34 -2.33 -3.30; Rh 1.34 -2.33 -3.30; Rh -2.69 0.01 -3.30; Rh 2.69 0.01 -3.30; Rh -1.35 2.33 -3.30; Rh 1.35 2.33 -3.30; Rh 1.35 -3.88 1.15; Rh 4.04 0.77 1.15; Rh -4.04 0.77 1.15; Ru -1.35 -2.32 3.33; Ru 1.35 -2.32 3.33; Ru -2.69 0.00 3.33; Ru 2.69 0.00 3.33; Ru -1.34 2.34 3.33; Ru 1.34 2.34 3.33; Ru 0.00 -1.55 5.45; Ru -1.35 0.78 5.45; Ru 1.35 0.78 5.45; Rh -4.02 -2.32 -3.29; Rh 0.00 4.65 -3.29; Rh -5.38 1.54 -1.09; Rh 5.38 1.54 -1.09; Rh 0.00 -1.55 -5.49; Rh -1.35 0.78 -5.49; Rh 1.35 0.78 -5.49; Rh -4.04 2.33 -3.29; Rh 5.38 -1.54 1.15; Rh -5.38 -1.54 1.15; Ru 0.00 -4.65 3.33; Ru -4.03 -2.32 3.33; Ru 4.03 -2.32 3.33; Ru 2.69 -1.55 5.45; Ru -2.69 -1.55 5.45; Ru 0.00 3.11 5.45; Rh -2.69 -1.55 -5.48; Rh 2.69 -1.55 -5.48; Rh 0.00 3.11 -5.48; Rh -5.37 0.00 -3.29; Rh 5.38 0.00 -3.29; Ru -5.37 0.00 3.33; Ru 5.38 0.00 3.33; Ru 1.34 -3.88 5.44; Ru -1.34 -3.88 5.44; Ru -4.03 0.78 5.44; Ru 4.03 0.78 5.44; Rh -6.71 -0.77 -1.09; Rh 6.71 0.78 1.15; Rh -4.03 0.78 -5.48; Rh 4.03 0.78 -5.48; Rh -2.69 3.11 -5.48; Ru 0.00 0.00 7.58; Ru -5.38 -1.55 5.44; Ru 5.38 -1.55 5.44; Rh -1.34 -0.77 -7.67; Rh 0.00 1.55 -7.67; Rh 1.34 -0.77 -7.67; Rh -5.37 -1.55 -5.48; Ru -1.34 -2.32 7.58; Ru 1.34 -2.32 7.58; Ru -2.69 0.01 7.58; Ru 2.69 0.01 7.58; Ru -1.34 2.33 7.58; Ru 1.35 2.33 7.58; Rh 0.00 -3.10 -7.67; Rh 2.69 1.55 -7.67; Rh -2.69 1.55 -7.67; Rh -2.69 -3.10 -7.67; Rh 4.03 -0.77 -7.67; Rh -4.03 -0.77 -7.67; Rh -1.34 3.88 -7.67; Rh -6.72 0.78 -5.48; Rh 6.72 0.78 -5.48; Ru 0.00 -4.65 7.58; Ru -4.03 -2.32 7.58; Ru 4.03 -2.32 7.58; Ru -5.37 0.00 7.58; Ru 5.38 0.00 7.58; Rh -5.38 1.55 -7.67; Ru 0.00 -1.55 9.69; Ru 1.34 0.78 9.69; Ru -1.34 0.78 9.69; Rh 0.00 0.00 -9.86; Ru 2.69 -1.55 9.69; Ru -2.69 -1.55 9.69; Ru 0.00 3.10 9.69; Rh 1.34 -2.32 -9.86; Rh -1.34 -2.32 -9.86; Rh 2.69 0.00 -9.86; Rh -2.69 0.00 -9.86; Rh 1.34 2.33 -9.86; Rh -1.34 2.33 -9.86; Rh -6.72 -0.78 -7.67; Ru -1.34 -3.88 9.69; Ru 1.34 -3.88 9.69; Ru 4.03 0.78 9.69; Ru -4.03 0.78 9.69; Rh -4.03 -2.32 -9.86; Rh -4.03 2.33 -9.86; Ru 5.37 -1.55 9.69; Ru -5.38 -1.55 9.69; Rh 5.37 0.00 -9.86; Rh -5.38 0.00 -9.86; Rh 0.00 0.00 11.85; Rh 1.34 -2.33 11.85; Rh -1.34 -2.33 11.85; Rh 2.69 0.00 11.85; Rh -2.69 0.00 11.85; Rh 1.34 2.33 11.85; Rh -1.34 2.33 11.85; Rh 4.03 -2.33 11.85; Rh 0.00 -4.65 11.85; Rh -4.03 -2.33 11.85; Rh -8.06 0.00 -9.86; Rh 5.37 0.00 11.85; Rh -5.38 0.00 11.85"}, "run_times": ["relaxations with the learned potential PET-MAD, which propose the guest's sites, 3 runs (108 to 132 atoms): 63 to 117 s each on 16 vCPUs (AMD EPYC, Intel Xeon).", "r²SCAN relaxation, 12 runs (108 to 133 atoms): 100 to 1,070 s each on 8 vCPUs (AMD EPYC, Intel Xeon).", "r²SCAN single point, with a search for lower electronic states, in the DFT code, 7 runs (108 to 133 atoms): 33 to 127 s each on one H200.", "PBEsol stresses of the perfect crystal, for its lattice, in the DFT code (1 atoms): 6 s on 16 vCPUs (AMD EPYC).", "PBEsol single point, with a search for lower electronic states, in the DFT code (109 atoms): 24 s on one H100.", "PBEsol single point, with a search for lower electronic states, in the DFT code, 7 runs (108 to 133 atoms): 22 to 40 s each on one H200.", "RPBE stresses of the perfect crystal, for its lattice, in the DFT code (1 atoms): 5 s on 16 vCPUs (AMD EPYC).", "RPBE single point, with a search for lower electronic states, in the DFT code, 8 runs (108 to 133 atoms): 19 to 48 s each on one H200.", "r²SCAN single point, with a search for lower electronic states, in the DFT code, 7 runs (132 to 133 atoms): 704 to 1,411 s each on 16 vCPUs (AMD EPYC, Intel Xeon).", "r²SCAN relaxation, 6 runs (132 to 133 atoms): 15 to 22 s each on one H200."]}